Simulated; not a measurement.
{"formula": "CuSbS2", "space_group": "P-1", "property": "Bader charges", "method": {"name": "r²SCAN+rVV10, with Bader's analysis of the density", "program": "our DFT code", "known_error": "In our tests on over 100 crystals, our DFT code's and VASP's mean charges of an element differed by 0.01 e in the median, and by about 0.3 e at most, in perchlorates, where our DFT code's match a calculation with all the electrons."}, "notes": ["A Bader charge is not an oxidation state: in a salt it's usually smaller, and in an alloy it also counts how the atoms share the space.", "Our own script averages the atoms' charges, and gives any maximum of the density on a bond between two like atoms of a non-metal or metalloid to those atoms.", "The values leave out spin–orbit coupling.", "The remaining notes are on the crystal's structure and ground state.", "r²SCAN+rVV10 puts Cu's and Ag's filled d levels too high, so such a compound's gap is typically 0.6 to 1.1 eV too narrow, and can close."], "values": {"mean_charges_e": {"Cu": 0.5, "Sb": 1.21, "S": -0.85}, "mean_basin_volumes_Å3": {"Cu": 16.0, "Sb": 22.7, "S": 26.2}}, "structure": {"cell": {"a": 5.721, "b": 5.837, "c": 6.622, "alpha": 118.34, "beta": 102.49, "gamma": 98.08}, "sites": [["Cu", "2i", 0.0432, 0.029, 0.3368], ["Sb", "2i", 0.4094, 0.6387, 0.7818], ["S", "2i", 0.1841, 0.3661, 0.29], ["S", "2i", 0.3407, 0.1854, 0.734]], "relaxed_in": "r²SCAN+rVV10", "starting_structure": "a calculated one from the Alexandria database"}, "ground_state": {"method": "r²SCAN+rVV10", "program": "our DFT code", "energy_above_hull_meV_per_atom": 137, "magnetic_order": "none"}, "notes_on_the_results": {"notes": ["The remaining notes are on the crystal's structure and ground state.", "Another structure of this formula, a measured one (COD 9009503) in space group Pnma, lies 135 meV per atom below the crystal."]}, "run_times": {"this_property": ["Our DFT code, r²SCAN+rVV10 single point with Bader charges (8 atoms, 245 k-points): 20 s on 16 vCPUs (Intel Xeon)."]}}